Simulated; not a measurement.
{"formula": "Ca3Pt", "space_group": "Cmcm", "property": "Bader charges", "method": {"name": "r²SCAN+rVV10, with Bader's analysis of the density", "program": "our DFT code", "known_error": "In our tests on over 100 crystals, our DFT code's and VASP's mean charges of an element differed by 0.01 e in the median, and by about 0.3 e at most, in perchlorates, where our DFT code's match a calculation with all the electrons."}, "notes": ["Sites are numbered by element in the order of the structure's list, and are given only where an element's atoms differ by 0.05 e or more.", "A Bader charge is not an oxidation state: in a salt it's usually smaller, and in an alloy it also counts how the atoms share the space.", "Our own script averages the atoms' charges, and gives any maximum of the density on a bond between two like atoms of a non-metal or metalloid to those atoms.", "Electrons between the atoms, as in an electride, count as an atom's unless the density has a maximum there.", "The values leave out spin–orbit coupling."], "caution": "The crystal's structure or ground state is in some doubt; see the notes after the results.", "values": {"mean_charges_e": {"Ca": 1.02, "Pt": -3.05}, "charges_of_unlike_sites_e": {"Ca1": 1.09, "Ca2": 0.98}, "mean_basin_volumes_Å3": {"Ca": 22.0, "Pt": 54.9}}, "structure": {"cell": {"a": 4.107, "b": 12.71, "c": 9.26}, "sites": [["Ca", "4c", 0, 0.0787, 0.25], ["Ca", "8f", 0, 0.349, 0.0658], ["Pt", "4c", 0, 0.7429, 0.25]], "relaxed_in": "r²SCAN+rVV10", "starting_structure": "a calculated one from the Alexandria database"}, "ground_state": {"method": "r²SCAN+rVV10", "program": "our DFT code", "energy_above_hull_meV_per_atom": 11, "magnetic_order": "none"}, "notes_on_the_results": {"notes": ["The remaining notes are on the crystal's structure and ground state.", "Another structure of this formula, one built by analogy with a form of Ca₃Pd, in space group Pnma, lies 6 meV per atom below the crystal."]}, "run_times": {"this_property": ["Our DFT code, r²SCAN+rVV10 single point with Bader charges (8 atoms, 400 k-points): 13 s on 16 vCPUs (AMD EPYC)."]}}